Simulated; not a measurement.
{"formula": "Eu2O2(SO4)", "space_group": "C2/c", "property": "relaxed structure and ground state", "method": {"name": "rev-vdW-DF2", "program": "VASP 6.6.1", "in_general": "The crystal is relaxed with density functional theory in VASP, a plane-wave PAW code, using rev-vdW-DF2, a nonlocal van der Waals functional, with spin. DFT starts from a learned potential's guess (PET-MAD or PET-OMat) where that lies near the starting structure, and from the starting structure too where the guess goes far. A few collinear magnetic orders are tried wherever a moment survives, and the relaxation keeps the starting symmetry unless such an order lowers it. All this is at 0 K, for perfectly ordered crystals, without zero-point energy, spin–orbit coupling or a Hubbard U. VASP gives the energies, forces and stresses, and our own optimiser moves the atoms and the cell, with the stress corrected for the finite cutoff.", "caveats": ["The ground state's runs didn't search the filling of the open d or f shell, so a state of lower energy, perhaps with a gap, may have been missed."]}, "caution": "Some of these results are doubtful; see the notes after them.", "values": {"volume_Å3_per_atom": 12.51, "density_g_per_cm3": 6.37, "formation_energy_eV_per_atom": -2.506, "band_gap_eV": 0.0, "magnetic_order": "ferromagnetic", "net_spin_moment_μB_per_formula_unit": 12.0, "largest_atomic_spin_moment_μB": 6.04}, "structure": {"cell": {"a": 13.672, "b": 4.224, "c": 8.194, "beta": 107.87}, "sites": [["Eu", "8f", 0.1695, 0.0101, 0.0841], ["S", "4e", 0, 0.4454, 0.25], ["O", "8f", 0.0012, 0.2363, 0.3985], ["O", "8f", 0.0943, 0.3568, 0.7963], ["O", "8f", 0.245, 0.4809, 0.6225]], "relaxed_in": "rev-vdW-DF2", "starting_structure": "a measured one from the Crystallography Open Database", "before_relaxation": {"space_group": "C2/c", "cell": {"a": 13.67, "b": 4.193, "c": 8.139, "beta": 107.46}, "sites": [["Eu", "8f", 0.1698, 0.0046, 0.0847], ["S", "4e", 0, 0.4598, 0.25], ["O", "8f", 0.0003, 0.2309, 0.3951], ["O", "8f", 0.0925, 0.3553, 0.7958], ["O", "8f", 0.2461, 0.4889, 0.6237]]}}, "measured": ["Measured at an unlisted temperature: a = 13.670 Å, b = 4.193 Å, c = 8.139 Å and β = 107.46° (Zeitschrift für anorganische und allgemeine Chemie 628, 2171, 2002; COD 1531329). The relaxed volume is 1.2% larger. In the measured cell, the relaxed fractional coordinates put every atom within 0.06 Å of its measured place."], "notes_on_the_results": {"notes": ["Relaxed Eu₂O₂(SO₄): space group C2/c, 18 atoms in the primitive cell, 12.51 Å³ per atom, 6.37 g/cm³", "Neighbours: Eu has 8 O at 2.30 to 2.75 Å [1 more O at 3.12 Å]. S has 4 O (2 at 1.48 and 2 at 1.50 Å). O1 has 1 S at 1.50 Å and 2 Eu at 2.56 and 2.57 Å. O2 has 1 S at 1.48 Å and 2 Eu at 2.70 and 2.75 Å. O3 has 4 Eu at 2.30 to 2.36 Å. The shortest Eu–Eu distance is 3.56 Å.", "Formation energy: −2.506 eV per atom, from bcc Eu (space group Im-3m, antiferromagnetic in rev-vdW-DF2), orthorhombic S₈ (space group Fddd) and O₂ molecules.", "A moment of about 6 μB marks Eu as trivalent, or nearly so. The real trivalent ion has no moment in its ground state, since its orbital moment, which is left out here, cancels its spin. Functionals also tend to put its one empty majority-spin 4f level too low, which can make a gap far too narrow.", "Magnetism: undecided, since the lowest states are too close to rank with confidence. One has opposed spins and no net moment, and the results here are for another, which is ferromagnetic, with a net moment of 12.00 μB per formula unit (μ₀M = 1.242 T). The moments within atomic spheres, whose radii are about 0.4 of each atom's shortest bond and so grow with it, are Eu 6.04, O3 −0.25 μB.", "This is the lowest state found from 11 collinear starts. On the structure relaxed from parallel spins, rougher runs with fewer k-points give the states these energies in meV per Eu, by the share of Eu–Eu pairs that are opposed: parallel, 0; none at 3.56 Å, none at 3.61 Å and all at 4.41 Å, +2.0; half at 3.56 Å, half at 3.61 Å and half at 4.41 Å, +75; all at 3.56 Å, none at 3.61 Å and all at 4.41 Å, +91. With the full k-points, and relaxed only where that promised a gain, the best other state lies 1.3 meV per Eu higher. The list leaves out further states, from +91 up.", "Band gap (rev-vdW-DF2): none, as the valence and conduction bands overlap, by at least 0.12 eV. The density of states at the Fermi level, averaged over about 0.1 eV, is 1.02 per eV per atom. Its spin polarisation is 100%, in favour of the majority spin. It is a half-metal: the minority spin has a gap of 5.05 eV, with the Fermi level 1.13 eV above the gap's lower edge. But rev-vdW-DF2 puts europium's filled 4f states too high, which often closes a gap, and makes what is said of the two spins unreliable. The electrons here nearly fill whole bands, so the real crystal may well be a semiconductor."], "on_the_method": {"caveats": ["A moment of about 6 μB marks Eu as trivalent, or nearly so. The real trivalent ion has no moment in its ground state, since its orbital moment, which is left out here, cancels its spin. Functionals also tend to put its one empty majority-spin 4f level too low, which can make a gap far too narrow.", "The density of states at the Fermi level, averaged over about 0.1 eV, is 1.02 per eV per atom. Its spin polarisation is 100%, in favour of the majority spin. It is a half-metal: the minority spin has a gap of 5.05 eV, with the Fermi level 1.13 eV above the gap's lower edge. But rev-vdW-DF2 puts europium's filled 4f states too high, which often closes a gap, and makes what is said of the two spins unreliable."]}}, "run_times": {"this_calculation": ["VASP, rev-vdW-DF2 single point, 17 runs (spin-polarised): from 93 s (18 atoms, 24 k-points, light settings) to 82 min (18 atoms, 72 k-points, light settings) on 32 vCPUs, summing to 4.2 h.", "The learned potential PET-OMat, finite-difference Hessian to precondition DFT's relaxation (18 atoms): 11 s on 4 vCPUs (AMD EPYC).", "VASP, rev-vdW-DF2 relaxation (18 atoms, 108 k-points, spin-polarised, 3 steps): 10 min on 32 vCPUs (AMD EPYC).", "VASP, rev-vdW-DF2 single point with band energies (18 atoms, 240 k-points, bands at 206 k-points, spin-polarised): 17 min on 32 vCPUs (AMD EPYC).", "Together these used 148 vCPU-hours."]}}